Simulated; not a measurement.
{"fragment": "MoO2I2", "formula": "MoO2I2", "covered_by": "O*, 12 in the cell, or 10.8 a nm²", "face": "Mo(321)", "about": "Part of a network of reactions for the thermal atomic layer deposition of Mo on itself. The slab was cut from the crystal at rev-vdW-DF2's lattice (a = 3.149 Å), and is 8.2 Å thick, with its lowest 45% of atoms held. It has narrow (110) terraces, between close-packed steps. In rev-vdW-DF2's tests of this slab with Cl, CO and an adatom, a finer k-mesh than the energies' moved an energy of adsorption by up to 0.02 eV (0.9%), a wider cell (where the site was the same) by 0.010 eV (0.5%), and more held layers by 0.007 eV (0.4%), where the percentages are of those energies' mean size.", "method": "Plane-wave PAW DFT in our DFT code. rev-vdW-DF2 made the structures and vibrations, from starts that learned potentials proposed, and r²SCAN+rVV10, optB88-vdW and RPBE are single points on those structures. optB88-vdW is close kin to rev-vdW-DF2, so their agreement shows little. RPBE has no dispersion, so it binds large fragments too weakly, to the slab and to each other. A star marks what is adsorbed. Energies are electronic, with no zero-point energy unless they say so. PET-MAD ran with D3 dispersion. The slab is Mo66, with its lowest 30 atoms held, in a cell of 1.11 nm² by 25 Å, with a dipole correction. Its k-mesh is 2×2 shifted for structures and 3×3 for energies, which are extrapolated from a Gaussian smearing of 0.2 eV. Each energy had a search for lower electronic states. rev-vdW-DF2's also tested for a magnet, and the other methods have spin only where it found one. In a bond or a structure the slab's atoms are marked (s) and the layer's (l), and z is from the slab's highest atom under the layer alone. Atoms count as bonded within 1.22 times the sum of their covalent radii plus 0.1 Å, and hollows of different stacking aren't told apart. Wavenumbers are with the slab held still, so by the reduced mass the stretch of a bond to one of its atoms is too low, by up to about half where that atom is much the lighter. The layer is held still too, so the stretch of a heavy atom's bond to one of its light atoms can be several times too low. The layer's copies are spectators, and whatever the equation names is added to them. Every structure has that same count, which stay whole on the slab but are arranged anew, and its energy is taken against the layer alone, as its own search arranged it, which needn't be the lowest way. What is added can squeeze the spectators into the rest of a small cell, which can cost more than on a wide face at this coverage. Only a metal atom that is added, bare or in a complex, may bond to spectators, and not if one of its ligands is their like. Any other bond to one counts as another species, and so as another step. Whether such a layer would form, or last at a process's temperature, isn't tested here.", "the_layer_alone_in_rev-vdW-DF2": {"copies_by_their_bonds": {"O to 3 Mo": 12}}, "known_errors": ["Against 9 binding energies of H, O and small molecules on Ru, Rh and Ir, derived from measurements, the mean absolute error was 0.33 eV (29% of the mean size) in rev-vdW-DF2, 0.49 (43%) in r²SCAN+rVV10, 0.33 (29%) in optB88-vdW and 0.29 (25%) in RPBE. In rev-vdW-DF2, all of them were too strong. RPBE's error is mostly that of NH₃ and two alkanes, which it binds too weakly or not at all. In rev-vdW-DF2, 7 differences between them of over 0.2 eV (0.61 on average) were 25% off, and 100% had the right sign. So rev-vdW-DF2 missed our pass mark (0.2 eV and 25%, with differences under 50% off and 85% right in sign). Trends between faces are barely tested. No measured case had a halogen, a precursor or a large ligand, or was on Mo or a compound.", "In all 26 whole reactions that were checked against tabulated enthalpies (of metal halides, carbonyls and RuO₄), all four methods put the way from the gaseous precursor to the film too far uphill, by a mean 1.6 to 1.9 eV a molecule (47% to 57% of the mean size). Their spread doesn't show this error, and how it's shared among the steps is unknown.", "That check is of clean faces. Among spectators only two values were checked, water's binding among O on Ru and CO's barrier to burning among O on Rh (with 0.44 of a layer, against the measured 0.5), and the mean absolute error was 0.18 eV (20% of the mean size) in rev-vdW-DF2, 0.33 (37%) in r²SCAN+rVV10, 0.18 (21%) in optB88-vdW and 0.27 (30%) in RPBE. These are too few for a pass.", "A lower arrangement may exist. A fragment that is no step's reactant has seldom had such a start.", "Of 161 random states and tops on covered faces, a search twice as long from another seed found one lower by over 0.1 eV for 29 (18%), by 1.12 eV at most, and only a higher one for 25. It found one for 1 of the 2 that had none.", "In 14 random cases with no spin in the narrower cells, VASP's r²SCAN+rVV10 gave the saddles' heights over their two ends within 0.008 eV of this program's on average (1.0% of their mean size), and 0.04 eV at worst."], "search": "The learned potential PET-MAD relaxed 56 starts, and then 48 changes to the lowest. The starts brought the free molecule down onto the layer or into a hole in it, or took its poses from the clean face, so a lower form may lie behind a barrier. One more had DFT's state on the clean face, held while the spectators settled. Some were set aside, as it bonded to a spectator (22 starts). Another learned potential relaxed the lowest again. DFT relaxed 7 of the proposed structures. The given state is from one that was taken from the path of a step.", "reaction": "MoO2I2(g) → MoO2I2*", "its_energy_eV": {"covered": {"rev-vdW-DF2": -3.54, "r²SCAN+rVV10": -4.07, "optB88-vdW": -3.48, "RPBE": -1.06, "range": "3.01 eV, 99% of their mean size (0.59 eV without RPBE)", "signs": "agree"}, "clean": {"rev-vdW-DF2": -7.06, "r²SCAN+rVV10": -7.81, "optB88-vdW": -6.9, "RPBE": -4.81}}, "rise_from_the_clean_face_eV": {"rev-vdW-DF2": 3.53, "r²SCAN+rVV10": 3.75, "optB88-vdW": 3.41, "RPBE": 3.75, "range": "0.34 eV, 9% of their mean size (0.34 eV without RPBE)", "signs": "agree"}, "entrance": "PET-MAD pressed the molecule through the layer onto the slab and lifted it off in several ways, and DFT relaxed only the highest point of the lowest one or two, with the height of its centre held and springs that keep its bonds from stretching far, which can raise it. A point whose layer then moved by over 0.8 Å is passed over, so the easiest way in may be lower. It lay 3.1 Å from the slab, and at -0.48 eV against the free molecule in rev-vdW-DF2. So no clear barrier over the gas was seen, but the potential may hide one further in.", "in_rev-vdW-DF2": {"bonded": "Mo to 5 Mo; I to 2 Mo; I to 3 Mo; O to 4 Mo; O to 2 Mo", "bonded_on_the_clean_face": "Mo to 6 Mo; I to 1 Mo; I to 3 Mo; O to 3 Mo; O to 2 Mo", "bonds_to_the_slab_Å": {"Mo1–Mo(s)": [2.51, 2.63, 2.89, 3.12, 3.2], "I2–Mo(s)": [2.84, 2.91], "I3–Mo(s)": [2.85, 3.06, 3.2], "O4–Mo(s)": [2.11, 2.16, 2.28, 2.34], "O5–Mo(s)": [2.0, 2.1]}, "own_bonds_Å": {"Mo1–I2": 2.96, "Mo1–I3": 2.73, "Mo1–O4": 2.25, "Mo1–O5": 1.98}, "bader_charge_e": -1.68, "bader_charges_e": {"Mo1": 0.88, "I2": -0.24, "I3": -0.22, "O4": -1.11, "O5": -0.98}, "work_function_eV": {"the_layer_alone": 5.36, "with_it": 5.4}, "wavenumbers_cm-1": "60 75 83 97 113 115 153 172 217 242 349 390 447 517 556", "to_the_nearest_spectators_Å": ["O5–O(l) 2.71", "O5–O(l) 2.82", "O4–O(l) 2.84"], "structure_Å": "Mo1 0.00 0.00 0.82; I2 -2.50 0.26 2.38; I3 0.40 2.53 1.78; O4 1.59 -1.32 -0.07; O5 -0.49 -1.81 1.45; Mo(s) -1.52 1.11 -1.67; Mo(s) 0.42 -0.65 -1.69; Mo(s) 1.46 1.89 -0.80; Mo(s) -1.96 -1.35 0.02; Mo(s) 0.19 -3.10 0.08; Mo(s) -3.82 0.66 -0.10; Mo(s) -0.61 3.65 -0.89; Mo(s) 2.33 4.55 0.22; Mo(s) 2.37 -2.54 -1.67; Mo(s) 3.38 -0.03 -0.86; O(l) 1.39 -3.76 1.39; O(l) -1.27 -4.37 0.57; O(l) 3.63 -3.30 -0.22"}, "doubts": ["Some of these results are doubtful; see the notes after them."], "notes_on_the_results": {"doubts": ["On PET-MAD 9 of 56 starts of MoO2I2* broke up, so it may split where it reaches the slab, as most of those starts put it in a ready hole in the layer. Its state is only the lowest that stayed whole.", "On PET-MAD 84 of 112 starts of MoO2I2* on the clean face broke up, so it may split as it lands. Its state is only the lowest that stayed whole."]}, "run_times": ["a search for a fragment's layers with the learned potential PET-MAD (92 atoms): 1,956 s on 16 vCPUs (AMD EPYC).", "anneals by molecular dynamics, and relaxations with a learned potential, and not DFT (78 atoms): 146 s on one shared H100.", "relaxations with a learned potential, and not DFT, 2 runs (78 to 83 atoms): 1 to 2 s each on one shared H100.", "rev-vdW-DF2 relaxation of a slab in our DFT code, 12 runs (78 to 83 atoms): 87 to 407 s each on 16 vCPUs (AMD EPYC, Intel Xeon).", "rev-vdW-DF2 single point on a slab in our DFT code, with a search for lower electronic states, 6 runs (78 to 83 atoms): 26 to 875 s each on 16 vCPUs (AMD EPYC, Intel Xeon).", "a search for a fragment's poses with the learned potential PET-MAD (71 atoms): 1,011 s on 16 vCPUs (AMD EPYC).", "a search for a fragment's poses among spectators with the learned potential PET-MAD (83 atoms): 458 s on 16 vCPUs (AMD EPYC).", "a search for spectators' places around a held fragment with the learned potential PET-MAD (83 atoms): 111 s on 16 vCPUs (AMD EPYC).", "r²SCAN+rVV10 single point on a slab in our DFT code, with a search for lower electronic states, 4 runs (78 to 83 atoms): 226 to 315 s each on 16 vCPUs (AMD EPYC, Intel Xeon).", "optB88-vdW single point on a slab in our DFT code, with a search for lower electronic states, 4 runs (78 to 83 atoms): 60 to 84 s each on 16 vCPUs (AMD EPYC, Intel Xeon).", "RPBE single point on a slab in our DFT code, with a search for lower electronic states, 4 runs (78 to 83 atoms): 43 to 85 s each on 16 vCPUs (AMD EPYC, Intel Xeon).", "rev-vdW-DF2 force constants of an adsorbate by finite differences in our DFT code (83 atoms): 970 s on 16 vCPUs (Intel Xeon).", "rev-vdW-DF2 relaxation with a molecule's height held in our DFT code, with the learned potential PET-MAD choosing the steps (83 atoms): 240 s on 16 vCPUs (AMD EPYC)."]}